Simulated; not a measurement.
{"formula": "Cd2ZnTe2Se", "space_group": "Cmc2_1", "property": "point defect", "of": {"defect": "Li on Cd's site"}, "method": {"name": "r²SCAN+rVV10 supercell at one k-point, searched from several starting structures in PBEsol, corrected for its size, and set against HSE06's band edges", "program": "VASP 6.6.1, with our DFT code for the band edges and the permittivity, and pydefect 0.10.1 for the correction", "known_error": "Twenty-four acceptors' levels were 0.26 eV from measured ones on average, and mostly too deep; formation energies were 0.5 eV off for Schottky and Frenkel pairs, nearly all in halides, and a like calculation of neutral oxygen vacancies was 0.8 eV off."}, "notes": ["Charges from +1 to −1 were calculated, in a supercell of 48 atoms whose images lie 10.4 Å apart. There, at one mean-value k-point, away from Γ, VASP relaxed eight defect structures with PBEsol, and then, with r²SCAN+rVV10, the best at each charge that the defect held. A relaxation stops, often at its first step in the second functional, once it is predicted to gain under 4 meV more in the first or 8 meV in the second, and that gain is counted. One that runs out of steps may have up to 50 meV left. The size correction (after Kumagai and Oba) uses a static permittivity of 10.0 to 10.5 by axis.", "Only the nearest neighbours are listed, so longer bonds may be left out.", "The remaining notes are on the crystal's structure and ground state.", "The gap in r²SCAN+rVV10 is typically 20 to 30% too narrow, by our tests.", "With spin–orbit coupling a gap in r²SCAN+rVV10 is usually too narrow, so it needn't be nearer the real one than the gap without."], "values": {"host_band_gap_eV": 1.75, "stable_charges": [0, -1], "transition_levels": [{"charges": "0/-1", "above_valence_band_eV": 0.06, "below_conduction_band_eV": 1.69, "kind": "shallow acceptor"}], "formation_energy_with_fermi_level_at_valence_band_top_eV": {"0": 0.96, "-1": 1.02}, "formation_energy_with_fermi_level_in_mid_gap_eV": 0.15, "growth_for_these_energies": {"favours_the_defect": "most", "chemical_potentials_from_elements_at_0_K_eV": {"Li": -1.84, "Cd": -1.03}, "in_equilibrium_with": ["the phases into which the crystal would decompose, in its place", "elemental Te", "solid CdTe from the Materials Project", "solid ZnSe from the Materials Project", "solid Li₂Se from the Materials Project", "solid ZnTe from the Materials Project"]}}, "structure": {"cell": {"a": 13.283, "b": 7.594, "c": 7.158}, "sites": [["Cd", "8b", 0.1564, 0.1779, 0], ["Zn", "4a", 0, 0.3558, 0.4768], ["Te", "8b", 0.1562, 0.1794, 0.6063], ["Se", "4a", 0, 0.3562, 0.1321]], "relaxed_in": "r²SCAN+rVV10", "starting_structure": "a calculated one from the Alexandria database"}, "ground_state": {"method": "r²SCAN+rVV10", "program": "our DFT code", "energy_above_hull_meV_per_atom": 30, "magnetic_order": "none"}, "notes_on_the_results": {"notes": ["Aligned by the mean electrostatic potential, HSE06's valence-band top lies 0.24 eV below r²SCAN+rVV10's, and its conduction-band bottom 0.20 eV above r²SCAN+rVV10's, whose gap is 1.31 eV with the supercell's settings. These values leave out spin–orbit coupling, which narrows the ground state's gap by 0.20 eV. Unless it is said below, a deep level stays put while those edges move, so its depth changes by that edge's shift.", "The level (0/−1) is shallow: no deeper state of its hole was found by a search that began in PBEsol, and a hydrogen-like model with a calculated band mass of 0.47 free-electron masses binds it by roughly 0.061 eV.", "At a charge of −1, it has 1 Se at 2.52 Å and 3 Te at 2.75 Å, where Cd had 1 Se at 2.65 Å and 3 Te at 2.82 Å.", "These energies put the crystal 30 meV per atom above its competing phases of other formulas, which is within the functional's error, so it is taken as level with them, which narrows the chemical potentials' range or fixes them.", "With the Fermi level less than 0.73 eV below the conduction-band bottom its energy is below zero, so it would form until it had pushed the Fermi level back."]}, "run_times": {"this_property": ["Our DFT code, r²SCAN single point, 2 runs (12 atoms): 11 s (36 k-points) and 20 s (120 k-points) on 4 vCPUs (AMD EPYC 9R45).", "Our DFT code, r²SCAN single point with band energies, 3 runs (12 atoms): from 31 s (64 k-points, bands at 4 k-points) to 43 s (36 k-points, bands at 51 k-points) on 4 vCPUs (Intel Xeon), summing to 1.9 min.", "Our DFT code, HSE06 single point (12 atoms, 48 k-points): 3.2 min on 16 vCPUs (AMD EPYC).", "Our DFT code, r²SCAN DFPT Γ-point phonons, permittivity and Born charges with their ground state (12 atoms, 72 k-points, 6×6×6 k-mesh for the density and further k-points of its own for the field's response): 3.8 min on 16 vCPUs (Intel Xeon).", "pydefect, finite-size charge corrections, 7 runs: 2 to 3 s each on 4 vCPUs (Intel Xeon), summing to 15 s.", "Its runs, timed or not, include those on the perfect crystal, and any on an element, but not those behind its hull of competing phases."]}}